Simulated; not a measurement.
{"material": "amorphous Al₀.₆Pr₀.₄O₁.₅ on 4H-SiC", "family": "amorphous insulators on GaN and silicon carbide", "design": {"channel": "4H-SiC", "host": "Al", "guest": "Pr", "share": 0.4, "nitrogen": 0}, "what": "one periodic stack of amorphous Al₀.₆Pr₀.₄O₁.₅ and 4H-SiC(0001), with two interfaces", "formula": "Al24Pr16C120H24O72Si120", "method": "Quenched from the melt with the learned potential PET-MAD, and partly relaxed in r²SCAN (our DFT code) with the channel's inner planes held. The barriers use this stack's line-up, HSE06 edges for the channel, and dielectric-dependent PBE0 edges for the vibrating glass. The channel is two mirrored halves, whose backs are capped with hydrogen and face each other across a gap.", "check_against_measurements": {"summary": "Barriers for holes were compared with 18 photoemission values from three groups, mostly of simple oxides on GaN. A change of insulator within one group's values was 0.63 eV off, against 1.03 eV for predicting no change, but among the metal oxides alone it was hardly better than predicting no change. Barriers for electrons failed the same check (1.6 eV off, no better than no change), and oxynitrides, the interface's own dipole and the other properties are unchecked.", "properties": {"barrier for holes": {"bar": "missed, with an error in a change of 0.63 eV, where 0.5 was allowed and predicting no change gives 1.03", "least_change_taken_as_resolved": "0.65 eV"}}, "failed": {"barrier for electrons": "an error in a change of 1.63 eV, against a bar of 0.50 and 1.60 for predicting no change"}}, "known_limit": "Against 12 measured cases on GaN and SiC, ten of this method's conduction edges were within about 0.8 eV, as often high as low. MgO's was about 3 eV too low, and that of an oxide of Al and Ti 1.5 eV too high. So a change in the barrier for electrons between insulators was no better than predicting none. Where our DFT code holds a lanthanide's 4f shell in the core, it uses pslibrary's PAW files with an added f projector. That projector was set by agreement with VASP, so a repeat in VASP isn't wholly independent.", "caveats": ["The learned potential treated Pr as La. DFT has Pr with its 4f shell in the core, so the edges leave out any 4f levels.", "By our own rule, a cell is partly crystallised if its cations' strongest Bragg peak is over half a perfect crystal's. Glassy ones have 0.15 to 0.4 of it, and some lie between.", "The hybrid's gaps of these glasses can miss those of real films by about 2 eV either way. Silica's is 9.9 eV against a measured 8.9 (Afanas'ev and Stesmans, 2000), and MgO's barriers on GaN are 2.3 eV for holes and 0.1 for electrons, against a measured 1.2 and 2.8 (Supardan and colleagues, 2019)."], "against_photoemission": "This very pair wasn't compared. In the check's Al₂O₃ on 4H-SiC, the insulator's conduction edge over the channel's valence edge is 0.82 eV below one group's measured value, and the barrier for holes is 0.71 eV above one group's measured value. This design may miss by another amount.", "quench_ps": 14.4, "partly_crystallised": false, "strongest_bragg_peak_of_the_cations": 0.221, "barriers_ev": {"electrons": 1.188, "holes": 1.85}, "r2scan_gap_at_one_k_point_ev": 1.14, "largest_force_left_ev_angstrom": 0.042, "structure_from_learned_potential": {"lattice_angstrom": [[9.228, 5.328, 0.0], [-9.228, 5.328, 0.0], [0.0, 0.0, 45.252]], "sites_fractional": [["Si", 0.0004, 0.5016, 0.6042], ["Si", 0.1652, 0.8337, 0.6077], ["Si", 0.9993, 0.001, 0.6058], ["Si", 0.1688, 0.3373, 0.6039], ["Si", 0.3328, 0.67, 0.6061], ["Si", 0.3325, 0.167, 0.6068], ["Si", 0.5006, 0.5024, 0.6072], ["Si", 0.6662, 0.8344, 0.606], ["Si", 0.5004, 0.0014, 0.6057], ["Si", 0.6676, 0.3356, 0.6062], ["Si", 0.8333, 0.6694, 0.6026], ["Si", 0.8332, 0.1678, 0.6043], ["C", 0.1661, 0.6691, 0.592], ["C", 0.3332, 0.0006, 0.593], ["C", 0.1667, 0.1675, 0.5918], ["C", 0.3349, 0.5034, 0.5918], ["C", 0.5011, 0.8357, 0.5919], ["C", 0.4994, 0.3338, 0.5931], ["C", 0.6654, 0.6689, 0.5917], ["C", 0.8332, 0.0002, 0.5918], ["C", 0.6663, 0.1684, 0.5918], ["C", 0.8331, 0.5009, 0.5906], ["C", 0.0017, 0.8368, 0.5918], ["C", 0.0001, 0.3344, 0.5914], ["Si", 0.1666, 0.6675, 0.5502], ["Si", 0.3333, 0.0, 0.5505], ["Si", 0.1669, 0.1666, 0.5499], ["Si", 0.3339, 0.5007, 0.5501], ["Si", 0.5002, 0.8337, 0.5501], ["Si", 0.4996, 0.3333, 0.5506], ["Si", 0.6657, 0.667, 0.5499], ["Si", 0.8331, 0.9996, 0.5498], ["Si", 0.6662, 0.1669, 0.5499], ["Si", 0.8331, 0.4998, 0.5494], ["Si", 0.0009, 0.8343, 0.5499], ["Si", 1.0, 0.3335, 0.5495], ["C", 0.1667, 0.5, 0.5362], ["C", 0.3333, 0.8333, 0.5362], ["C", 0.1667, 1.0, 0.5362], ["C", 0.3333, 0.3333, 0.5362], ["C", 0.5, 0.6667, 0.5362], ["C", 0.5, 0.1667, 0.5362], ["C", 0.6667, 0.5, 0.5362], ["C", 0.8333, 0.8333, 0.5362], ["C", 0.6667, 1.0, 0.5362], ["C", 0.8333, 0.3333, 0.5362], ["C", 0.0, 0.6667, 0.5362], ["C", 0.0, 0.1667, 0.5362], ["Si", 0.1667, 0.5, 0.4943], ["Si", 0.3333, 0.8333, 0.4943], ["Si", 0.1667, 1.0, 0.4943], ["Si", 0.3333, 0.3333, 0.4943], ["Si", 0.5, 0.6667, 0.4943], ["Si", 0.5, 0.1667, 0.4943], ["Si", 0.6667, 0.5, 0.4943], ["Si", 0.8333, 0.8333, 0.4943], ["Si", 0.6667, 1.0, 0.4943], ["Si", 0.8333, 0.3333, 0.4943], ["Si", 0.0, 0.6667, 0.4943], ["Si", 0.0, 0.1667, 0.4943], ["C", 0.1667, 0.6667, 0.4804], ["C", 0.3333, 0.0, 0.4804], ["C", 0.1667, 0.1667, 0.4804], ["C", 0.3333, 0.5, 0.4804], ["C", 0.5, 0.8333, 0.4804], ["C", 0.5, 0.3333, 0.4804], ["C", 0.6667, 0.6667, 0.4804], ["C", 0.8333, 0.0, 0.4804], ["C", 0.6667, 0.1667, 0.4804], ["C", 0.8333, 0.5, 0.4804], ["C", 0.0, 0.8333, 0.4804], ["C", 0.0, 0.3333, 0.4804], ["Si", 0.1667, 0.6667, 0.4387], ["Si", 0.3333, 0.0, 0.4387], ["Si", 0.1667, 0.1667, 0.4387], ["Si", 0.3333, 0.5, 0.4387], ["Si", 0.5, 0.8333, 0.4387], ["Si", 0.5, 0.3333, 0.4387], ["Si", 0.6667, 0.6667, 0.4387], ["Si", 0.8333, 0.0, 0.4387], ["Si", 0.6667, 0.1667, 0.4387], ["Si", 0.8333, 0.5, 0.4387], ["Si", 0.0, 0.8333, 0.4387], ["Si", 0.0, 0.3333, 0.4387], ["C", 1.0, 0.5, 0.4249], ["C", 0.1667, 0.8333, 0.4249], ["C", 0.0, 0.0, 0.4249], ["C", 0.1667, 0.3333, 0.4249], ["C", 0.3333, 0.6667, 0.4249], ["C", 0.3333, 0.1667, 0.4249], ["C", 0.5, 0.5, 0.4249], ["C", 0.6667, 0.8333, 0.4249], ["C", 0.5, 1.0, 0.4249], ["C", 0.6667, 0.3333, 0.4249], ["C", 0.8333, 0.6667, 0.4249], ["C", 0.8333, 0.1667, 0.4249], ["Si", 1.0, 0.5, 0.383], ["Si", 0.1667, 0.8333, 0.383], ["Si", 0.0, 0.0, 0.383], ["Si", 0.1667, 0.3333, 0.383], ["Si", 0.3333, 0.6667, 0.383], ["Si", 0.3333, 0.1667, 0.383], ["Si", 0.5, 0.5, 0.383], ["Si", 0.6667, 0.8333, 0.383], ["Si", 0.5, 1.0, 0.383], ["Si", 0.6667, 0.3333, 0.383], ["Si", 0.8333, 0.6667, 0.383], ["Si", 0.8333, 0.1667, 0.383], ["C", 0.1667, 0.6667, 0.3691], ["C", 0.3333, 0.0, 0.3691], ["C", 0.1667, 0.1667, 0.3691], ["C", 0.3333, 0.5, 0.3691], ["C", 0.5, 0.8333, 0.3691], ["C", 0.5, 0.3333, 0.3691], ["C", 0.6667, 0.6667, 0.3691], ["C", 0.8333, 0.0, 0.3691], ["C", 0.6667, 0.1667, 0.3691], ["C", 0.8333, 0.5, 0.3691], ["C", 0.0, 0.8333, 0.3691], ["C", 0.0, 0.3333, 0.3691], ["H", 0.1667, 0.6667, 0.3454], ["H", 0.3333, 0.0, 0.3454], ["H", 0.1667, 0.1667, 0.3454], ["H", 0.3333, 0.5, 0.3454], ["H", 0.5, 0.8333, 0.3454], ["H", 0.5, 0.3333, 0.3454], ["H", 0.6667, 0.6667, 0.3454], ["H", 0.8333, 0.0, 0.3454], ["H", 0.6667, 0.1667, 0.3454], ["H", 0.8333, 0.5, 0.3454], ["H", 0.0, 0.8333, 0.3454], ["H", 0.0, 0.3333, 0.3454], ["Si", 0.0037, 0.503, 0.0008], ["Si", 0.1658, 0.8332, 0.9988], ["Si", 0.0038, 0.0009, 0.9992], ["Si", 0.1715, 0.3335, 0.9994], ["Si", 0.335, 0.6664, 0.9989], ["Si", 0.3368, 0.1701, 0.0007], ["Si", 0.5045, 0.502, 0.0014], ["Si", 0.6678, 0.8375, 0.999], ["Si", 0.5018, 0.0009, 0.0079], ["Si", 0.6692, 0.3387, 0.0013], ["Si", 0.8363, 0.6702, 0.0017], ["Si", 0.8395, 0.1697, 0.9986], ["C", 0.1705, 0.6697, 0.013], ["C", 0.3338, 0.0004, 0.0133], ["C", 0.1688, 0.1672, 0.0142], ["C", 0.3358, 0.5019, 0.0137], ["C", 0.5001, 0.8332, 0.0143], ["C", 0.503, 0.3347, 0.0151], ["C", 0.6681, 0.6711, 0.0141], ["C", 0.8361, 0.0026, 0.0124], ["C", 0.6706, 0.1689, 0.0133], ["C", 0.8364, 0.502, 0.015], ["C", 0.0042, 0.8363, 0.0144], ["C", 0.004, 0.3347, 0.0134], ["Si", 0.1669, 0.6669, 0.0553], ["Si", 0.3323, 0.9997, 0.0563], ["Si", 0.1667, 0.167, 0.0556], ["Si", 0.3332, 0.5, 0.0555], ["Si", 0.4997, 0.8323, 0.0565], ["Si", 0.5005, 0.3341, 0.0562], ["Si", 0.6669, 0.6677, 0.0557], ["Si", 0.8344, 0.0006, 0.055], ["Si", 0.6682, 0.1676, 0.0563], ["Si", 0.8339, 0.5006, 0.0561], ["Si", 0.0008, 0.834, 0.0557], ["Si", 0.0011, 0.3332, 0.0554], ["C", 0.1667, 0.5, 0.0694], ["C", 0.3333, 0.8333, 0.0694], ["C", 0.1667, 1.0, 0.0694], ["C", 0.3333, 0.3333, 0.0694], ["C", 0.5, 0.6667, 0.0694], ["C", 0.5, 0.1667, 0.0694], ["C", 0.6667, 0.5, 0.0694], ["C", 0.8333, 0.8333, 0.0694], ["C", 0.6667, 1.0, 0.0694], ["C", 0.8333, 0.3333, 0.0694], ["C", 0.0, 0.6667, 0.0694], ["C", 0.0, 0.1667, 0.0694], ["Si", 0.1667, 0.5, 0.1113], ["Si", 0.3333, 0.8333, 0.1113], ["Si", 0.1667, 1.0, 0.1113], ["Si", 0.3333, 0.3333, 0.1113], ["Si", 0.5, 0.6667, 0.1113], ["Si", 0.5, 0.1667, 0.1113], ["Si", 0.6667, 0.5, 0.1113], ["Si", 0.8333, 0.8333, 0.1113], ["Si", 0.6667, 1.0, 0.1113], ["Si", 0.8333, 0.3333, 0.1113], ["Si", 0.0, 0.6667, 0.1113], ["Si", 0.0, 0.1667, 0.1113], ["C", 0.1667, 0.6667, 0.1252], ["C", 0.3333, 0.0, 0.1252], ["C", 0.1667, 0.1667, 0.1252], ["C", 0.3333, 0.5, 0.1252], ["C", 0.5, 0.8333, 0.1252], ["C", 0.5, 0.3333, 0.1252], ["C", 0.6667, 0.6667, 0.1252], ["C", 0.8333, 0.0, 0.1252], ["C", 0.6667, 0.1667, 0.1252], ["C", 0.8333, 0.5, 0.1252], ["C", 0.0, 0.8333, 0.1252], ["C", 0.0, 0.3333, 0.1252], ["Si", 0.1667, 0.6667, 0.1669], ["Si", 0.3333, 0.0, 0.1669], ["Si", 0.1667, 0.1667, 0.1669], ["Si", 0.3333, 0.5, 0.1669], ["Si", 0.5, 0.8333, 0.1669], ["Si", 0.5, 0.3333, 0.1669], ["Si", 0.6667, 0.6667, 0.1669], ["Si", 0.8333, 0.0, 0.1669], ["Si", 0.6667, 0.1667, 0.1669], ["Si", 0.8333, 0.5, 0.1669], ["Si", 0.0, 0.8333, 0.1669], ["Si", 0.0, 0.3333, 0.1669], ["C", 1.0, 0.5, 0.1807], ["C", 0.1667, 0.8333, 0.1807], ["C", 0.0, 0.0, 0.1807], ["C", 0.1667, 0.3333, 0.1807], ["C", 0.3333, 0.6667, 0.1807], ["C", 0.3333, 0.1667, 0.1807], ["C", 0.5, 0.5, 0.1807], ["C", 0.6667, 0.8333, 0.1807], ["C", 0.5, 1.0, 0.1807], ["C", 0.6667, 0.3333, 0.1807], ["C", 0.8333, 0.6667, 0.1807], ["C", 0.8333, 0.1667, 0.1807], ["Si", 1.0, 0.5, 0.2226], ["Si", 0.1667, 0.8333, 0.2226], ["Si", 0.0, 0.0, 0.2226], ["Si", 0.1667, 0.3333, 0.2226], ["Si", 0.3333, 0.6667, 0.2226], ["Si", 0.3333, 0.1667, 0.2226], ["Si", 0.5, 0.5, 0.2226], ["Si", 0.6667, 0.8333, 0.2226], ["Si", 0.5, 1.0, 0.2226], ["Si", 0.6667, 0.3333, 0.2226], ["Si", 0.8333, 0.6667, 0.2226], ["Si", 0.8333, 0.1667, 0.2226], ["C", 0.1667, 0.6667, 0.2365], ["C", 0.3333, 0.0, 0.2365], ["C", 0.1667, 0.1667, 0.2365], ["C", 0.3333, 0.5, 0.2365], ["C", 0.5, 0.8333, 0.2365], ["C", 0.5, 0.3333, 0.2365], ["C", 0.6667, 0.6667, 0.2365], ["C", 0.8333, 0.0, 0.2365], ["C", 0.6667, 0.1667, 0.2365], ["C", 0.8333, 0.5, 0.2365], ["C", 0.0, 0.8333, 0.2365], ["C", 0.0, 0.3333, 0.2365], ["H", 0.1667, 0.6667, 0.2601], ["H", 0.3333, 0.0, 0.2601], ["H", 0.1667, 0.1667, 0.2601], ["H", 0.3333, 0.5, 0.2601], ["H", 0.5, 0.8333, 0.2601], ["H", 0.5, 0.3333, 0.2601], ["H", 0.6667, 0.6667, 0.2601], ["H", 0.8333, 0.0, 0.2601], ["H", 0.6667, 0.1667, 0.2601], ["H", 0.8333, 0.5, 0.2601], ["H", 0.0, 0.8333, 0.2601], ["H", 0.0, 0.3333, 0.2601], ["O", 0.3861, 0.7776, 0.7048], ["Al", 0.5921, 0.679, 0.8813], ["O", 0.1495, 0.0288, 0.9099], ["O", 0.6883, 0.3522, 0.6422], ["O", 0.6095, 0.843, 0.8675], ["Pr", 0.1667, 0.467, 0.8438], ["O", 0.3519, 0.4249, 0.732], ["O", 0.1643, 0.8398, 0.9626], ["O", 0.6738, 0.8515, 0.6433], ["Pr", 0.0816, 0.0937, 0.8164], ["O", 0.0147, 0.3314, 0.7995], ["O", 0.8307, 0.1046, 0.7481], ["Pr", 0.8201, 0.7858, 0.681], ["O", 0.6031, 0.6484, 0.7074], ["Al", 0.648, 0.3909, 0.7893], ["O", 0.4683, 0.5174, 0.8624], ["O", 0.7038, 0.5531, 0.8088], ["Al", 0.3552, 0.3333, 0.8739], ["Al", 0.8276, 0.3502, 0.8797], ["O", 0.3296, 0.1458, 0.7113], ["O", 0.3334, 0.4816, 0.8032], ["O", 0.3331, 0.679, 0.6415], ["Al", 0.7196, 0.1431, 0.725], ["O", 0.1743, 0.2604, 0.8609], ["Al", 0.6703, 0.0074, 0.6568], ["O", 0.1482, 0.4581, 0.9004], ["O", 0.3, 0.6493, 0.7588], ["Al", 0.9307, 0.8585, 0.8871], ["O", 0.1549, 0.5197, 0.7013], ["Pr", 0.3792, 0.1105, 0.7587], ["O", 0.4251, 0.8012, 0.9105], ["O", 0.8771, 0.9822, 0.8953], ["Al", 0.3504, 0.3324, 0.9494], ["O", 0.8496, 0.0437, 0.833], ["Al", 0.777, 0.0166, 0.8686], ["O", 0.0056, 0.0115, 0.6428], ["O", 0.8342, 0.1921, 0.8822], ["Pr", 0.5661, 0.8316, 0.7388], ["O", 0.8003, 0.3181, 0.7133], ["O", 0.8, 0.3726, 0.7832], ["O", 0.1637, 0.838, 0.6436], ["Al", 0.2082, 0.666, 0.7266], ["O", 0.0159, 0.5534, 0.7458], ["Al", 0.8385, 0.5135, 0.6537], ["O", 0.351, 0.3342, 0.912], ["Pr", 0.7145, 0.5507, 0.9282], ["O", 0.1302, 0.2176, 0.6909], ["Pr", 0.998, 0.7852, 0.76], ["Pr", 0.7439, 0.1255, 0.799], ["Al", 0.4352, 0.8582, 0.8719], ["O", 0.6786, 0.3402, 0.8617], ["O", 0.6447, 0.845, 0.9641], ["O", 0.8439, 0.1926, 0.9624], ["Pr", 0.3205, 0.8205, 0.8035], ["O", 0.8377, 0.6744, 0.9665], ["O", 0.5742, 0.6591, 0.9188], ["Al", 0.8553, 0.4945, 0.7237], ["O", 0.0111, 0.9989, 0.9633], ["O", 0.7732, 0.58, 0.7419], ["Al", 0.839, 0.3464, 0.9502], ["O", 0.3449, 0.6723, 0.9628], ["O", 0.5375, 0.2173, 0.8073], ["O", 0.685, 0.3452, 0.9653], ["O", 0.9745, 0.5021, 0.8628], ["O", 0.8343, 0.6631, 0.6388], ["Al", 0.5029, 0.7499, 0.9388], ["Al", 0.2236, 0.9998, 0.8773], ["O", 0.5448, 0.6283, 0.7647], ["Pr", 0.3815, 0.5663, 0.6775], ["O", 0.1658, 0.3292, 0.6405], ["O", 0.5629, 0.0647, 0.7463], ["O", 0.5017, 0.4849, 0.9654], ["O", 0.8375, 0.4124, 0.9158], ["O", 0.8237, 0.1574, 0.6408], ["Al", 0.5296, 0.1897, 0.8461], ["O", 0.9119, 0.9355, 0.7825], ["Al", 0.9522, 0.0393, 0.7494], ["O", 0.9258, 0.9075, 0.7232], ["Al", 0.9903, 0.4657, 0.7817], ["O", 0.1967, 0.9543, 0.7942], ["O", 0.514, 0.0043, 0.6428], ["Al", 0.1618, 0.171, 0.6555], ["O", 0.0533, 0.9127, 0.8562], ["Pr", 0.9028, 0.6334, 0.8386], ["O", 0.1906, 0.3301, 0.9632], ["O", 0.965, 0.7609, 0.9151], ["Al", 0.3476, 0.5142, 0.7655], ["Al", 0.073, 0.9078, 0.9404], ["O", 0.3118, 0.1587, 0.6434], ["O", 0.5053, 0.5137, 0.6426], ["Al", 0.5847, 0.5283, 0.7383], ["Pr", 0.3192, 0.9445, 0.681], ["O", 0.3678, 0.1728, 0.8626], ["O", 0.2683, 0.8654, 0.8794], ["O", 0.9848, 0.4929, 0.6407], ["O", 0.7667, 0.7003, 0.8733], ["Pr", 0.1603, 0.6549, 0.9186], ["O", 0.0702, 0.6275, 0.8035], ["O", 0.9987, 0.497, 0.9646], ["O", 0.535, 0.3634, 0.7587], ["O", 0.6961, 0.0286, 0.6946], ["Pr", 0.9856, 0.3304, 0.6785], ["Pr", 0.0567, 0.2185, 0.9127], ["O", 0.1971, 0.8315, 0.7303], ["O", 0.559, 0.8737, 0.7917], ["O", 0.14, 0.1594, 0.7539], ["O", 0.3504, 0.7148, 0.8438], ["Pr", 0.5696, 0.6771, 0.8157], ["Al", 0.2397, 0.2402, 0.7212], ["O", 0.5261, 0.0241, 0.8496], ["O", 0.3437, 0.1791, 0.9651], ["O", 0.8781, 0.5788, 0.6894]]}, "structure_after_r2scan": {"lattice_angstrom": [[9.228, 5.328, 0.0], [-9.228, 5.328, 0.0], [0.0, 0.0, 45.252]], "sites_fractional": [["Si", 0.9983, 0.4993, 0.6046], ["Si", 0.1631, 0.8317, 0.6075], ["Si", 0.9966, 0.9983, 0.6055], ["Si", 0.1671, 0.3351, 0.6043], ["Si", 0.331, 0.6679, 0.6063], ["Si", 0.3303, 0.1651, 0.6068], ["Si", 0.4987, 0.501, 0.6075], ["Si", 0.6646, 0.8317, 0.6054], ["Si", 0.4981, 0.9991, 0.6057], ["Si", 0.665, 0.3334, 0.606], ["Si", 0.8323, 0.6676, 0.6028], ["Si", 0.8299, 0.1646, 0.6041], ["C", 0.1641, 0.6666, 0.592], ["C", 0.3317, 0.9991, 0.593], ["C", 0.1648, 0.1659, 0.5917], ["C", 0.3328, 0.5012, 0.5919], ["C", 0.4993, 0.8338, 0.5919], ["C", 0.4974, 0.3323, 0.5931], ["C", 0.6644, 0.6667, 0.5916], ["C", 0.8312, 0.9983, 0.5914], ["C", 0.6639, 0.1665, 0.5916], ["C", 0.8318, 0.4993, 0.5907], ["C", 0.9998, 0.8348, 0.5915], ["C", 0.9983, 0.3322, 0.5917], ["Si", 0.1661, 0.6668, 0.5504], ["Si", 0.3332, 0.9998, 0.5507], ["Si", 0.1666, 0.1664, 0.5501], ["Si", 0.3335, 0.5003, 0.5503], ["Si", 0.4999, 0.8333, 0.5502], ["Si", 0.4992, 0.333, 0.5508], ["Si", 0.6656, 0.6666, 0.55], ["Si", 0.8329, 0.9993, 0.5498], ["Si", 0.6656, 0.1665, 0.55], ["Si", 0.833, 0.4996, 0.5496], ["Si", 0.0006, 0.834, 0.55], ["Si", 0.9998, 0.3332, 0.5498], ["C", 0.1667, 0.5, 0.5362], ["C", 0.3333, 0.8333, 0.5362], ["C", 0.1667, 1.0, 0.5362], ["C", 0.3333, 0.3333, 0.5362], ["C", 0.5, 0.6667, 0.5362], ["C", 0.5, 0.1667, 0.5362], ["C", 0.6667, 0.5, 0.5362], ["C", 0.8333, 0.8333, 0.5362], ["C", 0.6667, 1.0, 0.5362], ["C", 0.8333, 0.3333, 0.5362], ["C", 0.0, 0.6667, 0.5362], ["C", 0.0, 0.1667, 0.5362], ["Si", 0.1667, 0.5, 0.4943], ["Si", 0.3333, 0.8333, 0.4943], ["Si", 0.1667, 1.0, 0.4943], ["Si", 0.3333, 0.3333, 0.4943], ["Si", 0.5, 0.6667, 0.4943], ["Si", 0.5, 0.1667, 0.4943], ["Si", 0.6667, 0.5, 0.4943], ["Si", 0.8333, 0.8333, 0.4943], ["Si", 0.6667, 1.0, 0.4943], ["Si", 0.8333, 0.3333, 0.4943], ["Si", 0.0, 0.6667, 0.4943], ["Si", 0.0, 0.1667, 0.4943], ["C", 0.1667, 0.6667, 0.4804], ["C", 0.3333, 0.0, 0.4804], ["C", 0.1667, 0.1667, 0.4804], ["C", 0.3333, 0.5, 0.4804], ["C", 0.5, 0.8333, 0.4804], ["C", 0.5, 0.3333, 0.4804], ["C", 0.6667, 0.6667, 0.4804], ["C", 0.8333, 0.0, 0.4804], ["C", 0.6667, 0.1667, 0.4804], ["C", 0.8333, 0.5, 0.4804], ["C", 0.0, 0.8333, 0.4804], ["C", 0.0, 0.3333, 0.4804], ["Si", 0.1667, 0.6667, 0.4387], ["Si", 0.3333, 0.0, 0.4387], ["Si", 0.1667, 0.1667, 0.4387], ["Si", 0.3333, 0.5, 0.4387], ["Si", 0.5, 0.8333, 0.4387], ["Si", 0.5, 0.3333, 0.4387], ["Si", 0.6667, 0.6667, 0.4387], ["Si", 0.8333, 0.0, 0.4387], ["Si", 0.6667, 0.1667, 0.4387], ["Si", 0.8333, 0.5, 0.4387], ["Si", 0.0, 0.8333, 0.4387], ["Si", 0.0, 0.3333, 0.4387], ["C", 1.0, 0.5, 0.4249], ["C", 0.1667, 0.8333, 0.4249], ["C", 0.0, 0.0, 0.4249], ["C", 0.1667, 0.3333, 0.4249], ["C", 0.3333, 0.6667, 0.4249], ["C", 0.3333, 0.1667, 0.4249], ["C", 0.5, 0.5, 0.4249], ["C", 0.6667, 0.8333, 0.4249], ["C", 0.5, 1.0, 0.4249], ["C", 0.6667, 0.3333, 0.4249], ["C", 0.8333, 0.6667, 0.4249], ["C", 0.8333, 0.1667, 0.4249], ["Si", 1.0, 0.5, 0.383], ["Si", 0.1667, 0.8333, 0.383], ["Si", 0.0, 0.0, 0.383], ["Si", 0.1667, 0.3333, 0.383], ["Si", 0.3333, 0.6667, 0.383], ["Si", 0.3333, 0.1667, 0.383], ["Si", 0.5, 0.5, 0.383], ["Si", 0.6667, 0.8333, 0.383], ["Si", 0.5, 1.0, 0.383], ["Si", 0.6667, 0.3333, 0.383], ["Si", 0.8333, 0.6667, 0.383], ["Si", 0.8333, 0.1667, 0.383], ["C", 0.1667, 0.6667, 0.3691], ["C", 0.3333, 0.0, 0.3691], ["C", 0.1667, 0.1667, 0.3691], ["C", 0.3333, 0.5, 0.3691], ["C", 0.5, 0.8333, 0.3691], ["C", 0.5, 0.3333, 0.3691], ["C", 0.6667, 0.6667, 0.3691], ["C", 0.8333, 0.0, 0.3691], ["C", 0.6667, 0.1667, 0.3691], ["C", 0.8333, 0.5, 0.3691], ["C", 0.0, 0.8333, 0.3691], ["C", 0.0, 0.3333, 0.3691], ["H", 0.1667, 0.6667, 0.3454], ["H", 0.3333, 0.0, 0.3454], ["H", 0.1667, 0.1667, 0.3454], ["H", 0.3333, 0.5, 0.3454], ["H", 0.5, 0.8333, 0.3454], ["H", 0.5, 0.3333, 0.3454], ["H", 0.6667, 0.6667, 0.3454], ["H", 0.8333, 0.0, 0.3454], ["H", 0.6667, 0.1667, 0.3454], ["H", 0.8333, 0.5, 0.3454], ["H", 0.0, 0.8333, 0.3454], ["H", 0.0, 0.3333, 0.3454], ["Si", 0.0005, 0.4996, 0.9997], ["Si", 0.1647, 0.8296, 0.9988], ["Si", 0.003, 0.9992, 0.9987], ["Si", 0.1689, 0.3303, 0.9992], ["Si", 0.3328, 0.6628, 0.9987], ["Si", 0.3354, 0.167, 0.0005], ["Si", 0.5014, 0.4971, 0.0008], ["Si", 0.6656, 0.8335, 0.9982], ["Si", 0.5007, 0.9991, 0.0074], ["Si", 0.6676, 0.3366, 0.0013], ["Si", 0.8377, 0.6723, 0.0008], ["Si", 0.8376, 0.1665, 0.9983], ["C", 0.1681, 0.6655, 0.0128], ["C", 0.3326, 0.9976, 0.0133], ["C", 0.1672, 0.1649, 0.0141], ["C", 0.3343, 0.499, 0.0136], ["C", 0.4989, 0.8311, 0.0139], ["C", 0.5016, 0.332, 0.0152], ["C", 0.6668, 0.6676, 0.0133], ["C", 0.8341, 0.9993, 0.012], ["C", 0.6695, 0.1671, 0.0134], ["C", 0.8355, 0.5023, 0.0144], ["C", 0.0041, 0.8356, 0.0146], ["C", 0.0021, 0.3326, 0.0131], ["Si", 0.1663, 0.6659, 0.055], ["Si", 0.3321, 0.9993, 0.0562], ["Si", 0.1664, 0.1665, 0.0554], ["Si", 0.3328, 0.4994, 0.0553], ["Si", 0.4995, 0.8321, 0.0562], ["Si", 0.5003, 0.3336, 0.0561], ["Si", 0.6668, 0.667, 0.0552], ["Si", 0.834, 0.9999, 0.0547], ["Si", 0.6678, 0.1671, 0.0562], ["Si", 0.8338, 0.5011, 0.0557], ["Si", 0.0008, 0.8338, 0.0556], ["Si", 0.0009, 0.3329, 0.0551], ["C", 0.1667, 0.5, 0.0694], ["C", 0.3333, 0.8333, 0.0694], ["C", 0.1667, 1.0, 0.0694], ["C", 0.3333, 0.3333, 0.0694], ["C", 0.5, 0.6667, 0.0694], ["C", 0.5, 0.1667, 0.0694], ["C", 0.6667, 0.5, 0.0694], ["C", 0.8333, 0.8333, 0.0694], ["C", 0.6667, 1.0, 0.0694], ["C", 0.8333, 0.3333, 0.0694], ["C", 0.0, 0.6667, 0.0694], ["C", 0.0, 0.1667, 0.0694], ["Si", 0.1667, 0.5, 0.1113], ["Si", 0.3333, 0.8333, 0.1113], ["Si", 0.1667, 1.0, 0.1113], ["Si", 0.3333, 0.3333, 0.1113], ["Si", 0.5, 0.6667, 0.1113], ["Si", 0.5, 0.1667, 0.1113], ["Si", 0.6667, 0.5, 0.1113], ["Si", 0.8333, 0.8333, 0.1113], ["Si", 0.6667, 1.0, 0.1113], ["Si", 0.8333, 0.3333, 0.1113], ["Si", 0.0, 0.6667, 0.1113], ["Si", 0.0, 0.1667, 0.1113], ["C", 0.1667, 0.6667, 0.1252], ["C", 0.3333, 0.0, 0.1252], ["C", 0.1667, 0.1667, 0.1252], ["C", 0.3333, 0.5, 0.1252], ["C", 0.5, 0.8333, 0.1252], ["C", 0.5, 0.3333, 0.1252], ["C", 0.6667, 0.6667, 0.1252], ["C", 0.8333, 0.0, 0.1252], ["C", 0.6667, 0.1667, 0.1252], ["C", 0.8333, 0.5, 0.1252], ["C", 0.0, 0.8333, 0.1252], ["C", 0.0, 0.3333, 0.1252], ["Si", 0.1667, 0.6667, 0.1669], ["Si", 0.3333, 0.0, 0.1669], ["Si", 0.1667, 0.1667, 0.1669], ["Si", 0.3333, 0.5, 0.1669], ["Si", 0.5, 0.8333, 0.1669], ["Si", 0.5, 0.3333, 0.1669], ["Si", 0.6667, 0.6667, 0.1669], ["Si", 0.8333, 0.0, 0.1669], ["Si", 0.6667, 0.1667, 0.1669], ["Si", 0.8333, 0.5, 0.1669], ["Si", 0.0, 0.8333, 0.1669], ["Si", 0.0, 0.3333, 0.1669], ["C", 1.0, 0.5, 0.1807], ["C", 0.1667, 0.8333, 0.1807], ["C", 0.0, 0.0, 0.1807], ["C", 0.1667, 0.3333, 0.1807], ["C", 0.3333, 0.6667, 0.1807], ["C", 0.3333, 0.1667, 0.1807], ["C", 0.5, 0.5, 0.1807], ["C", 0.6667, 0.8333, 0.1807], ["C", 0.5, 1.0, 0.1807], ["C", 0.6667, 0.3333, 0.1807], ["C", 0.8333, 0.6667, 0.1807], ["C", 0.8333, 0.1667, 0.1807], ["Si", 1.0, 0.5, 0.2226], ["Si", 0.1667, 0.8333, 0.2226], ["Si", 0.0, 0.0, 0.2226], ["Si", 0.1667, 0.3333, 0.2226], ["Si", 0.3333, 0.6667, 0.2226], ["Si", 0.3333, 0.1667, 0.2226], ["Si", 0.5, 0.5, 0.2226], ["Si", 0.6667, 0.8333, 0.2226], ["Si", 0.5, 1.0, 0.2226], ["Si", 0.6667, 0.3333, 0.2226], ["Si", 0.8333, 0.6667, 0.2226], ["Si", 0.8333, 0.1667, 0.2226], ["C", 0.1667, 0.6667, 0.2365], ["C", 0.3333, 0.0, 0.2365], ["C", 0.1667, 0.1667, 0.2365], ["C", 0.3333, 0.5, 0.2365], ["C", 0.5, 0.8333, 0.2365], ["C", 0.5, 0.3333, 0.2365], ["C", 0.6667, 0.6667, 0.2365], ["C", 0.8333, 0.0, 0.2365], ["C", 0.6667, 0.1667, 0.2365], ["C", 0.8333, 0.5, 0.2365], ["C", 0.0, 0.8333, 0.2365], ["C", 0.0, 0.3333, 0.2365], ["H", 0.1667, 0.6667, 0.2601], ["H", 0.3333, 0.0, 0.2601], ["H", 0.1667, 0.1667, 0.2601], ["H", 0.3333, 0.5, 0.2601], ["H", 0.5, 0.8333, 0.2601], ["H", 0.5, 0.3333, 0.2601], ["H", 0.6667, 0.6667, 0.2601], ["H", 0.8333, 0.0, 0.2601], ["H", 0.6667, 0.1667, 0.2601], ["H", 0.8333, 0.5, 0.2601], ["H", 0.0, 0.8333, 0.2601], ["H", 0.0, 0.3333, 0.2601], ["O", 0.3744, 0.7631, 0.7046], ["Al", 0.5762, 0.6463, 0.881], ["O", 0.1126, 0.9798, 0.9093], ["O", 0.6834, 0.3485, 0.6419], ["O", 0.5936, 0.8082, 0.8652], ["Pr", 0.1401, 0.4298, 0.8433], ["O", 0.3264, 0.4071, 0.7308], ["O", 0.1577, 0.8275, 0.9628], ["O", 0.6716, 0.846, 0.6426], ["Pr", 0.0634, 0.054, 0.8172], ["O", 0.994, 0.3181, 0.7989], ["O", 0.8066, 0.0759, 0.7496], ["Pr", 0.7976, 0.7699, 0.6804], ["O", 0.5848, 0.6319, 0.7076], ["Al", 0.6176, 0.3619, 0.7882], ["O", 0.45, 0.4842, 0.8624], ["O", 0.6641, 0.5177, 0.8092], ["Al", 0.3331, 0.3008, 0.8737], ["Al", 0.7998, 0.3075, 0.8795], ["O", 0.3071, 0.1264, 0.7096], ["O", 0.3059, 0.4586, 0.8021], ["O", 0.331, 0.676, 0.6415], ["Al", 0.7092, 0.1256, 0.7245], ["O", 0.1525, 0.2289, 0.8609], ["Al", 0.6653, 0.9986, 0.6567], ["O", 0.115, 0.4247, 0.9021], ["O", 0.2821, 0.6359, 0.7588], ["Al", 0.9224, 0.8271, 0.8875], ["O", 0.1405, 0.5115, 0.7001], ["Pr", 0.3586, 0.083, 0.7568], ["O", 0.4189, 0.7793, 0.9096], ["O", 0.8583, 0.944, 0.8947], ["Al", 0.3404, 0.3226, 0.9489], ["O", 0.8358, 0.0273, 0.8333], ["Al", 0.7612, 0.9836, 0.8687], ["O", 0.9998, 0.0064, 0.6423], ["O", 0.8037, 0.1492, 0.8858], ["Pr", 0.5508, 0.8153, 0.7393], ["O", 0.7927, 0.3012, 0.7123], ["O", 0.7737, 0.349, 0.7829], ["O", 0.1601, 0.8344, 0.6432], ["Al", 0.195, 0.6538, 0.726], ["O", 0.9974, 0.5364, 0.7454], ["Al", 0.8329, 0.5084, 0.654], ["O", 0.3219, 0.2993, 0.9119], ["Pr", 0.7105, 0.5375, 0.9292], ["O", 0.1113, 0.2027, 0.6909], ["Pr", 0.9825, 0.7628, 0.7595], ["Pr", 0.7254, 0.1055, 0.7993], ["Al", 0.4162, 0.8249, 0.8708], ["O", 0.6544, 0.2989, 0.8596], ["O", 0.6405, 0.8329, 0.9631], ["O", 0.8393, 0.185, 0.9621], ["Pr", 0.2949, 0.7918, 0.8044], ["O", 0.8528, 0.695, 0.9653], ["O", 0.5582, 0.6315, 0.9185], ["Al", 0.837, 0.4759, 0.7234], ["O", 0.0074, 0.9924, 0.9627], ["O", 0.7514, 0.5545, 0.743], ["Al", 0.8316, 0.3352, 0.9487], ["O", 0.3408, 0.6647, 0.9626], ["O", 0.511, 0.1851, 0.8057], ["O", 0.6834, 0.3426, 0.9653], ["O", 0.9409, 0.4446, 0.8589], ["O", 0.8347, 0.6605, 0.6389], ["Al", 0.4978, 0.7325, 0.9383], ["Al", 0.2029, 0.9629, 0.8778], ["O", 0.521, 0.6062, 0.7645], ["Pr", 0.3664, 0.5541, 0.6777], ["O", 0.1632, 0.3247, 0.6412], ["O", 0.5442, 0.0459, 0.7427], ["O", 0.495, 0.4756, 0.9649], ["O", 0.8062, 0.384, 0.9142], ["O", 0.8159, 0.1499, 0.6405], ["Al", 0.5006, 0.1527, 0.8444], ["O", 0.8952, 0.9083, 0.7827], ["Al", 0.9332, 0.0143, 0.7502], ["O", 0.9065, 0.8855, 0.7232], ["Al", 0.9644, 0.4486, 0.7815], ["O", 0.1858, 0.935, 0.7932], ["O", 0.5107, 0.9999, 0.6429], ["Al", 0.1551, 0.1621, 0.656], ["O", 0.0353, 0.8744, 0.8551], ["Pr", 0.8574, 0.5783, 0.839], ["O", 0.1835, 0.3227, 0.9631], ["O", 0.9517, 0.7186, 0.9147], ["Al", 0.3234, 0.4945, 0.7644], ["Al", 0.0331, 0.8615, 0.9427], ["O", 0.3072, 0.1551, 0.6432], ["O", 0.502, 0.5126, 0.6428], ["Al", 0.5659, 0.5099, 0.7384], ["Pr", 0.3139, 0.9342, 0.6806], ["O", 0.3419, 0.1372, 0.8625], ["O", 0.2497, 0.8305, 0.8804], ["O", 0.9789, 0.4865, 0.6412], ["O", 0.751, 0.6631, 0.8757], ["Pr", 0.1586, 0.6386, 0.9197], ["O", 0.0345, 0.6141, 0.8022], ["O", 0.9888, 0.4896, 0.9634], ["O", 0.5064, 0.3379, 0.7574], ["O", 0.6942, 0.0119, 0.6944], ["Pr", 0.975, 0.3166, 0.6776], ["Pr", 0.0368, 0.1832, 0.9136], ["O", 0.1841, 0.8186, 0.7296], ["O", 0.5359, 0.8555, 0.7913], ["O", 0.1218, 0.1356, 0.754], ["O", 0.3262, 0.6774, 0.8443], ["Pr", 0.5345, 0.6467, 0.8154], ["Al", 0.2191, 0.2204, 0.7214], ["O", 0.4932, 0.9849, 0.8471], ["O", 0.3425, 0.1751, 0.9651], ["O", 0.8581, 0.5678, 0.69]]}, "definitions": "The barrier for holes is the channel's valence edge less the insulator's, and that for electrons is the insulator's conduction edge less the channel's. By our own rule, the glass's valence edge passes over one filled level for every 20 anions, which in oxides usually puts it 0.2 to 0.7 eV under the highest, and with nitrogen can put it further. Its conduction edge passes over up to as many empty levels that are spread over fewer than ten atoms.", "run_times": ["r²SCAN and HSE06 on the channel's crystal in our DFT code (8 atoms): 8 s on 16 vCPUs (Intel Xeon).", "melt, quench and vibrations of the glass with PET-MAD, 6 runs (105 atoms): 2,130 to 2,552 s each on 4 vCPUs (AMD EPYC).", "r²SCAN relaxation of the glass in our DFT code, 6 runs (105 atoms): 150 to 435 s each on 16 vCPUs (AMD EPYC, Intel Xeon).", "levels of the glass in our DFT code, once with HSE06 and twice with dielectric-dependent PBE0, 6 runs (105 atoms): 235 to 330 s each on 16 vCPUs (AMD EPYC).", "melt and quench of the insulator on the channel with PET-MAD, 10 runs (280 atoms): 670 to 3,869 s each on 16 vCPUs (AMD EPYC, Intel Xeon).", "r²SCAN relaxation of the stack in our DFT code, 10 runs (376 atoms): 255 to 521 s each on 16 vCPUs (AMD EPYC, Intel Xeon)."]}